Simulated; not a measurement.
{"property": "core-level binding energies and their shifts (XPS)", "surface": "bare monoclinic HfO₂(001)", "species": "SiMe3(NHSiMe3) (hexamethyldisilazane), adsorbed whole. 1 of its C is bonded to 1 Hf of the surface. It donates 1 hydrogen bond. Within the slab 1 Hf–O bond opened and 1 Hf–O bond formed.", "structure_from": "r²SCAN+rVV10 in our DFT code relaxed it, after a search with a learned potential. It's the lowest structure found in which the adsorbate stays whole, but the search also met a lower product of a reaction. In that functional it lies at -1.58 eV from the clean slab and the free adsorbate.", "series": ["Core levels after adsorption of trimethylsilyl compounds, Me3SiX, on bare monoclinic HfO₂(001), changing the group X", "Core levels after adsorption of SiMe3(NHSiMe3) on monoclinic HfO₂(001), changing how the surface is ended"], "slab": "The slab was cut from the bulk crystal, with 4 trilayers, of which the lowest is held. Its back is bare and relaxed. Here its cell has 64 O, 32 Hf, 2 Si, 6 C, 19 H and N in all, on 1.06 nm², which makes 0.95 of the added species per nm². The clean face is metastable, as a rearranged form of a slab of 96 atoms lies about 0.4 eV lower in r²SCAN+rVV10.", "definition": "A binding energy is the energy that takes one electron out of that atom's core shell, with the other electrons relaxed and the nuclei held, as in the main line of an X-ray photoelectron spectrum (XPS). It counts from the clean face's vacuum level, with the substrate's own lines held where they are on the clean face, as spectra are aligned in practice. A measured spectrum counts from the sample's Fermi level, and so lies several eV lower, so it's the distances between the lines here, the substrate's included, that compare with one. A shift is this line less the other, so that a positive one is a higher binding energy. Its initial-state part is the change in the depth of the shell's Kohn–Sham level without a hole, and its final-state part is the rest, which is negative where the hole is better screened. Satellites, multiplets and vibrations are left out.", "method": "Plane-wave PAW DFT in VASP 6.6.1, in r²SCAN, HSE06 and PBEsol, all on that one structure, with a cutoff of 450 eV, real-space projectors, Gaussian smearing of 0.05 eV, the Γ point, and the Coulomb kernel cut off across the vacuum. The PAW files are O, Hf_sv_GW, Si_GW, C, H and N_GW. Each energy is the difference of two self-consistent total energies, with and without the hole (ΔSCF). The hole is spherical and has no spin, and the rest of the core is frozen. The runs have no spin. The electron leaves the slab. Our own classical correction turns the thin slab, with a hole in every cell, into a thick solid with one hole. It treats the hole as a charge in a layered dielectric (after Komsa and Pasquarello, Phys. Rev. Lett. 110, 095505, 2013), whose permittivity is the slab's own answer to a field in r²SCAN. With a hole the bands' fillings are held, with few or no empty bands, so VASP's warnings of too few bands and of their order are expected. The energy is minimised until a step gains under 3 meV, or for at most 16 steps (twice, if those still gain over 30), in PBEsol from the ground state's orbitals, and then in each other functional from the last one's. That aims at the state which grows out of the ground state, though where the hole pulls an empty level down, electrons can drift into it. Charges are Bader's, from critic2, and count the hole's own. They're only a rough guide to a shift, since a hole makes its atom's basin swell, and the border between two atoms of one element moves easily. So a species' gain of Bader electrons overstates what the hole draws from the slab, most of all where its atom is bonded to the surface. A bond here is a distance within about 0.4 Å of the sum of two covalent radii.", "scale": "The calculation gives only differences, so each functional is made to match one measured line of each element, which no shift depends on: Si 2p3/2 at 107.1 eV in SiH4 gas (our estimate from the 107.3 eV that Ozaki et al., 2016 give for Si 2p, which we take for the doublet's centre); C 1s at 290.84 eV in CH4 gas (as given by Wang and Chong, 2025); N 1s at 405.52 eV in NH3 gas (as given by Jana and Herbert, 2023); Hf 4f7/2 at 14.2 eV from the Fermi level in hafnium (as given by the X-Ray Data Booklet), with HSE06 made to match r²SCAN on HfCl4 gas instead; O 1s at 539.9 eV in H2O gas (as given by Ozaki et al., 2016). ", "known_errors": "Our lab check was on OH, water and small molecules on oxides, half of them on TiO₂. r²SCAN missed 14 measured shifts between two lines of one element in one sample by 0.30 eV on average, or 11% of their mean size (HSE06 by 0.31 eV and PBEsol by 0.29 eV), and by 1.1 at most, and had the right sign in 14 of the 14 of 0.2 eV or more. It missed 4 distances between lines of unlike elements by 0.34 eV on average, or 0.16% (HSE06 by 0.26 eV and PBEsol by 0.53 eV), and by 0.5 at most. That met our own marks. It had no case like this one, with such a species on this sort of substrate, so these values' errors may be larger. A transition metal's own line in a compound is less sure: r²SCAN missed 6 measured shifts of Ti, Cr, Fe and Co between gases by 0.45 eV on average, or 18% (HSE06 by 0.30 eV). The scale of Hf is set in a metallic crystal, and carries over to other materials less well. On such scales r²SCAN's binding energies of gases were off from measurements by -0.1 to +0.1 eV for Sn, -1.2 to -0.3 eV for Ti, -1.1 to -0.3 eV for Cr, +0.3 to +0.4 eV for Fe and +0.2 to +0.9 eV for Co (at most 0.3%), and no other element was tested. A distance between such a line and another element's has that error too, and shifts between like compounds should be surer. On the molecules by which we chose the PAW files, r²SCAN's shifts differed on average from those of all-electron PySCF, whose whole core relaxes, by 0.18 eV for Si (7%; 6 molecules; 0.11 eV in the final-state part alone), 0.05 eV for C (1%; 10 molecules; 0.03 eV in the final-state part alone), 0.04 eV for N (1%; 8 molecules; 0.02 eV in the final-state part alone), 0.04 eV for Hf (2%; 3 molecules; 0.25 eV in the final-state part alone) and 0.03 eV for O (2%; 8 molecules; 0.05 eV in the final-state part alone). In tests on a few insulators and semiconductors, a line moved by 0.03 eV on average and 0.16 at most with the holes twice as far apart, at the same coverage (21 holes, in PBEsol); by 0.03 eV on average and 0.10 at most with a thicker slab (9 holes, in PBEsol); by 0.01 eV on average and 0.08 at most with a finer k-mesh (15 holes, in PBEsol); by 0.03 eV on average and 0.13 at most with a cutoff of 600 eV and exact projectors (9 holes, in r²SCAN). Between our thin slabs of one compound, the distance of the substrate's own lines from each other varies by up to about 0.4 eV (0.7 in SrTiO₃). No shift of a surface species from a free molecule was checked against measurements, and such a one also has the error of the face's vacuum level. The lines are for this coverage, and include the field of the species in the other cells. In three PBEsol tests outside metals, a quarter of the coverage moved a line by 0.14 to 0.37 eV, or 14 to 27% of the species' change to the vacuum level. A line also depends on its structure: bonds 0.02 Å shorter moved one molecule's Hf 4f by 0.22 eV.", "substrate": {"about": "Its own lines are of a hole on one atom near the clean slab's middle, which is only 5 Å under its outermost atoms, moved by their initial-state shifts to the mean of that element's atoms there.", "binding_energy_eV": {"Hf 4f7/2": {"r²SCAN": 22.11, "HSE06": 22.1, "PBEsol": 21.76}, "O 1s": {"r²SCAN": 536.05, "HSE06": 536.04, "PBEsol": 536.18}}, "standard_deviation_of_those_atoms'_levels_in_r²SCAN_eV": {"Hf": 0.02, "O": 0.19}, "electronic_permittivity_in_the_slab's_middle_in_r²SCAN": 4.2, "change_of_the_vacuum_level_from_the_clean_face's_in_r²SCAN_eV": -0.71}, "lines": [{"line": "Si 2p3/2", "atom": "Si1", "which_is": "Si in SiMe3(NHSiMe3), bonded to N and 3 C", "atoms_like_it_with_itself": 1, "bond_lengths_ang": {"N": [1.75], "C": [1.86, 1.87, 1.88]}, "height_over_the_clean_face's_outermost_heavy_atom_ang": 3.0, "binding_energy_eV": {"r²SCAN": 105.83, "HSE06": 105.84, "PBEsol": 105.79}, "shifts": [{"from": "free SiMe3(NHSiMe3)'s Si bonded to N and 3 C", "eV": {"r²SCAN": -0.07, "HSE06": -0.07, "PBEsol": -0.1}, "initial-state_part_in_r²SCAN_eV": 0.85, "final-state_part_in_r²SCAN_eV": -0.92}], "in_r²SCAN": {"bader_charge_without_and_with_the_hole_e": [2.87, 2.15], "species'_gain_of_bader_electrons_with_the_hole": 0.11, "correction_for_the_hole's_images_already_included_eV": 3.66}}, {"line": "Si 2p3/2", "atom": "Si2", "which_is": "Si in SiMe3(NHSiMe3), bonded to N and 3 C", "atoms_like_it_with_itself": 1, "bond_lengths_ang": {"N": [1.72], "C": [1.85, 1.87, 1.93]}, "height_over_the_clean_face's_outermost_heavy_atom_ang": 2.6, "binding_energy_eV": {"r²SCAN": 106.27, "HSE06": 106.3, "PBEsol": 106.22}, "shifts": [{"from": "free SiMe3(NHSiMe3)'s Si bonded to N and 3 C", "eV": {"r²SCAN": 0.38, "HSE06": 0.39, "PBEsol": 0.33}, "initial-state_part_in_r²SCAN_eV": 1.42, "final-state_part_in_r²SCAN_eV": -1.04}], "in_r²SCAN": {"bader_charge_without_and_with_the_hole_e": [2.87, 2.15], "species'_gain_of_bader_electrons_with_the_hole": 0.13, "correction_for_the_hole's_images_already_included_eV": 3.59}}, {"line": "C 1s", "atom": "C3", "which_is": "C in SiMe3(NHSiMe3), bonded to 3 H and Si, and to Hf of the surface", "atoms_like_it_with_itself": 1, "bond_lengths_ang": {"H": [1.1, 1.1, 1.1], "Si": [1.93], "surface Hf": [2.55]}, "height_over_the_clean_face's_outermost_heavy_atom_ang": 1.1, "binding_energy_eV": {"r²SCAN": 290.54, "HSE06": 290.6, "PBEsol": 290.51}, "shifts": [{"from": "free SiMe3(NHSiMe3)'s C bonded to 3 H and Si", "eV": {"r²SCAN": 0.96, "HSE06": 1.0, "PBEsol": 0.87}, "initial-state_part_in_r²SCAN_eV": 2.37, "final-state_part_in_r²SCAN_eV": -1.41}], "in_r²SCAN": {"bader_charge_without_and_with_the_hole_e": [-0.83, -1.46], "species'_gain_of_bader_electrons_with_the_hole": 0.14, "correction_for_the_hole's_images_already_included_eV": 3.38}}, {"line": "N 1s", "atom": "N4", "which_is": "N in SiMe3(NHSiMe3), bonded to H and 2 Si", "atoms_like_it_with_itself": 1, "bond_lengths_ang": {"H": [1.03], "Si": [1.72, 1.75]}, "hydrogen_bonds": ["donated to O, 1.87 Å from the H"], "height_over_the_clean_face's_outermost_heavy_atom_ang": 2.2, "binding_energy_eV": {"r²SCAN": 402.85, "HSE06": 402.87, "PBEsol": 402.91}, "shifts": [{"from": "free SiMe3(NHSiMe3)'s N bonded to H and 2 Si", "eV": {"r²SCAN": -0.26, "HSE06": -0.25, "PBEsol": -0.28}, "initial-state_part_in_r²SCAN_eV": 0.93, "final-state_part_in_r²SCAN_eV": -1.19}], "in_r²SCAN": {"bader_charge_without_and_with_the_hole_e": [-2.03, -1.58], "species'_gain_of_bader_electrons_with_the_hole": 0.13, "correction_for_the_hole's_images_already_included_eV": 3.56}}, {"line": "C 1s", "atom": "C5", "which_is": "C in SiMe3(NHSiMe3), bonded to 3 H and Si", "atoms_like_it_with_itself": 5, "bond_lengths_ang": {"H": [1.09, 1.09, 1.09], "Si": [1.87]}, "height_over_the_clean_face's_outermost_heavy_atom_ang": 4.8, "binding_energy_eV": {"r²SCAN": 289.6, "HSE06": 289.61, "PBEsol": 289.62}, "shifts": [{"from": "free SiMe3(NHSiMe3)'s C bonded to 3 H and Si", "eV": {"r²SCAN": 0.01, "HSE06": 0.01, "PBEsol": -0.02}, "initial-state_part_in_r²SCAN_eV": 0.78, "final-state_part_in_r²SCAN_eV": -0.77}], "in_r²SCAN": {"bader_charge_without_and_with_the_hole_e": [-0.73, -1.38], "species'_gain_of_bader_electrons_with_the_hole": 0.1, "range_of_the_like_atoms'_initial-state_shifts_from_this_one_eV": [-0.22, 0.26], "correction_for_the_hole's_images_already_included_eV": 3.88}}, {"line": "Hf 4f7/2", "atom": "Hf6", "which_is": "surface Hf bonded to 4 O, and to C of the species", "atoms_like_it_with_itself": 1, "bond_lengths_ang": {"O": [1.9, 1.93, 2.04, 2.08], "species C": [2.55]}, "height_over_the_clean_face's_outermost_heavy_atom_ang": -0.9, "binding_energy_eV": {"r²SCAN": 22.36, "HSE06": 22.37, "PBEsol": 22.0}, "shifts": [{"from": "the substrate's own line", "eV": {"r²SCAN": 0.24, "HSE06": 0.27, "PBEsol": 0.24}, "initial-state_part_in_r²SCAN_eV": 0.09, "final-state_part_in_r²SCAN_eV": 0.15}], "in_r²SCAN": {"bader_charge_without_and_with_the_hole_e": [2.5, 2.63], "correction_for_the_hole's_images_already_included_eV": 3.14}}, {"line": "O 1s", "atom": "O7", "which_is": "surface O bonded to 2 Hf", "atoms_like_it_with_itself": 1, "bond_lengths_ang": {"Hf": [1.94, 2.03]}, "height_over_the_clean_face's_outermost_heavy_atom_ang": -0.1, "binding_energy_eV": {"r²SCAN": 534.92, "HSE06": 534.86, "PBEsol": 535.08}, "shifts": [{"from": "the substrate's own line", "eV": {"r²SCAN": -1.13, "HSE06": -1.18, "PBEsol": -1.11}, "initial-state_part_in_r²SCAN_eV": -1.13, "final-state_part_in_r²SCAN_eV": 0.0}], "in_r²SCAN": {"bader_charge_without_and_with_the_hole_e": [-1.24, -0.74], "correction_for_the_hole's_images_already_included_eV": 3.17}}, {"line": "Hf 4f7/2", "atom": "Hf8", "which_is": "surface Hf bonded to 6 O", "atoms_like_it_with_itself": 1, "bond_lengths_ang": {"O": [2.03, 2.05, 2.12, 2.15, 2.17, 2.25]}, "height_over_the_clean_face's_outermost_heavy_atom_ang": -0.8, "binding_energy_eV": {"r²SCAN": 21.86, "HSE06": 21.85, "PBEsol": 21.53}, "shifts": [{"from": "the substrate's own line", "eV": {"r²SCAN": -0.25, "HSE06": -0.26, "PBEsol": -0.23}, "initial-state_part_in_r²SCAN_eV": -0.38, "final-state_part_in_r²SCAN_eV": 0.13}], "in_r²SCAN": {"bader_charge_without_and_with_the_hole_e": [2.64, 2.77], "correction_for_the_hole's_images_already_included_eV": 3.12}}], "agreement_of_the_functionals": {"shifts_whose_sign_they_agree_on": 6, "shifts_whose_sign_they_disagree_on": 0, "other_shifts_within_0.1_eV_of_zero_in_one_or_more": 2, "their_mean_span": "0.05 eV, or 12% of the shifts' mean size"}, "clean_face's_top_atoms'_binding_energies_in_r²SCAN_eV": ["O bonded to 2 Hf, 0.3 Å deep: 535.15", "Hf bonded to 5 O, 0.9 Å deep: 22.14", "Hf bonded to 6 O, 1.1 Å deep: 21.97", "O bonded to 3 Hf, 1.7 Å deep: 536.33", "O bonded to 4 Hf, 2.0 Å deep: 536.36", "O bonded to 4 Hf, 2.6 Å deep: 536.13"], "structure": {"about": "In Å, with z along the outward normal. The atoms with lines are numbered, and the rest of the species and the slab's nearest atoms follow.", "cell_ang": [[10.179, 0.0, 0.0], [0.0, 10.368, 0.0], [0.0, 0.0, 26.0]], "atoms": ["Si1 0.00 0.00 0.00", "Si2 0.63 3.06 -0.46", "C3 0.14 4.18 -1.95", "N4 -0.04 1.52 -0.86", "C5 -0.64 0.17 1.75", "Hf6 -0.72 5.52 -3.94", "O7 2.94 4.02 -3.11", "Hf8 4.42 5.20 -3.84", "C 1.74 -0.66 0.03", "H 2.16 -0.66 -0.98", "H 2.39 -0.05 0.67", "H 1.77 -1.68 0.42", "H 0.00 0.82 2.35", "H -0.68 -0.80 2.25", "H -1.65 0.59 1.77", "C -1.15 -1.12 -0.96", "H -0.67 -1.49 -1.88", "H -2.10 -0.63 -1.21", "H -1.40 -2.03 -0.41", "C -0.19 3.89 1.01", "C 2.46 2.97 -0.19", "H 0.87 5.00 -2.00", "H -0.89 4.51 -1.72", "H 0.20 3.52 -2.83", "H -1.27 3.93 0.89", "H 0.03 3.34 1.93", "H 0.18 4.91 1.13", "H 2.90 3.96 -0.20", "H 2.96 2.36 -0.94", "H 2.65 2.52 0.80", "H -0.90 1.61 -1.40", "O -1.77 1.44 -3.04", "O -1.86 6.69 -2.97", "O 0.76 6.59 -4.59", "Hf 2.71 2.47 -4.25", "O -1.23 3.84 -4.97", "O 3.45 6.80 -3.02", "O -1.61 6.35 -5.62", "O 6.15 4.06 -3.37", "O 5.82 6.62 -4.66", "O 4.10 3.69 -5.37", "O 3.46 6.23 -5.59", "O 1.11 9.29 -3.37", "O 3.60 1.09 -3.06", "O 0.85 1.61 -4.48", "Hf -0.42 0.21 -3.89", "O -3.96 9.23 -3.18", "O 1.59 3.52 -5.90", "O -1.28 -1.36 -5.01", "Hf -2.93 7.91 -4.17", "Hf -0.03 7.41 -6.52", "Hf -2.85 2.72 -4.19", "Hf -2.32 4.82 -6.91", "Hf 5.00 7.36 -6.46", "Hf 2.27 7.90 -4.15"]}, "run_times": ["the ground state of a slab in VASP, in PBEsol and then r²SCAN and then HSE06, with its answer to a field (124 atoms): 1,844 s on 16 vCPUs (Intel Xeon).", "a core hole of a slab in VASP, in PBEsol and then r²SCAN and then HSE06, 8 runs (124 atoms): 1,378 to 2,158 s each on 16 vCPUs (AMD EPYC, Intel Xeon)."]}